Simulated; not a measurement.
{"formula": "Sc2Mg2CuAgAu2", "space_group": "P-4m2", "property": "relaxed structure and formation energy", "method": {"name": "r²SCAN", "program": "our DFT code", "known_error": "On alloys and other crystals with few anions or none in our tests, it missed measured formation enthalpies by 0.05 eV per atom and volumes by 1.5% on average. Its competing phases and elements may have used any of our builds. Put on one zero, their energies agreed within 0.13 meV per atom in nine of ten, but about one magnetic run in fifty ended in another state."}, "notes": ["A learned potential took the relaxation's first steps, and DFT finished it. No distortion of lower symmetry was looked for, except any that an order of spins or orbitals brings, so the crystal may be unstable against one.", "The values with spin–orbit coupling rest on a further run, with no atom moved. All the others leave it out. In our tests on six compounds, our DFT code and VASP differed by 0.01 eV per atom on average in the coupling's effect on the formation energy.", "The hull is built from a list of measured and predicted phases of these elements, in the same method. Most of those were relaxed by a learned potential and then loosely by DFT, which in a few left the potential's cell as it was.", "In our tests the cohesive energies of 22 transition metals missed by 0.4 eV per atom on average, and a compound carries its elements' errors in proportion.", "The states at the Fermi level are averaged over about 0.1 eV.", "A label such as Au1 counts that element's sites, in the structure's order.", "Our list of phases has no other structure of this formula, so none was compared."], "structure": {"cell": {"a": 4.65, "c": 6.613}, "sites": [["Sc", "2g", 0, 0.5, 0.2407], ["Mg", "2g", 0, 0.5, 0.7545], ["Cu", "1a", 0, 0, 0], ["Ag", "1c", 0.5, 0.5, 0.5], ["Au", "1b", 0.5, 0.5, 0], ["Au", "1d", 0, 0, 0.5]], "relaxed_in": "r²SCAN", "before_relaxation": {"source": "a calculated one from the Open Quantum Materials Database", "space_group": "P-4m2", "cell": {"a": 4.69, "c": 6.639}, "sites": [["Sc", "2g", 0, 0.5, 0.2408], ["Mg", "2g", 0, 0.5, 0.7551], ["Cu", "1a", 0, 0, 0], ["Ag", "1c", 0.5, 0.5, 0.5], ["Au", "1b", 0.5, 0.5, 0], ["Au", "1d", 0, 0, 0.5]]}}, "values": {"formation_energy_eV_per_atom": -0.519, "energy_above_hull_meV_per_atom": 16, "cohesive_energy_eV_per_atom": 3.65, "band_gap_eV": 0.0, "states_at_fermi_level_per_eV_per_atom": 0.52, "unenhanced_sommerfeld_coefficient_mJ_per_K2_per_mol_of_atoms": 1.23, "density_g_per_cm3": 8.18, "volume_Å3_per_atom": 17.87, "magnetic_order": "none", "formation_energy_with_spin_orbit_eV_per_atom": -0.538, "band_gap_with_spin_orbit_eV": 0.0, "states_at_fermi_level_with_spin_orbit_per_eV_per_atom": 0.52, "dimensions_of_bonding": 3, "is_polar": false, "nearest_neighbours_Å": {"Sc–Au": 2.82, "Sc–Cu": 2.82, "Mg–Au": 2.84, "Mg–Cu": 2.84, "Mg–Ag": 2.87}, "neighbours": {"Sc": "2 Cu at 2.82 Å, 4 Au (2 at 2.82 and 2 at 2.89 Å), 2 Ag at 2.89 Å and 5 Mg (1 at 3.21 and 4 at 3.29 Å)", "Mg": "2 Cu at 2.84 Å, 4 Au (2 at 2.84 and 2 at 2.87 Å), 2 Ag at 2.87 Å and 5 Sc (1 at 3.21 and 4 at 3.29 Å)", "Cu": "4 Sc at 2.82 Å, 4 Mg at 2.84 Å and 6 Au (4 at 3.29 and 2 at 3.31 Å)", "Ag": "4 Mg at 2.87 Å, 4 Sc at 2.89 Å and 6 Au (4 at 3.29 and 2 at 3.31 Å)", "Au1": "4 Sc at 2.82 Å, 4 Mg at 2.84 Å, 4 Cu at 3.29 Å and 2 Ag at 3.31 Å", "Au2": "4 Mg at 2.87 Å, 4 Sc at 2.89 Å, 4 Ag at 3.29 Å and 2 Cu at 3.31 Å"}, "lowest_mixture_of_other_formulas": [{"formula": "ScMgAu", "space_group": "Pnma", "share_of_atoms": 0.375, "formation_energy_eV_per_atom": -0.667, "structure_is_from": "OQMD"}, {"formula": "Sc3MgAu4", "space_group": "R-3m", "share_of_atoms": 0.25, "formation_energy_eV_per_atom": -0.823, "structure_is_from": "Alexandria"}, {"formula": "MgAg", "space_group": "Pm-3m", "share_of_atoms": 0.188, "formation_energy_eV_per_atom": -0.211, "structure_is_from": "the Materials Project"}, {"formula": "ScCu4Ag", "space_group": "F-43m", "share_of_atoms": 0.188, "formation_energy_eV_per_atom": -0.209, "structure_is_from": "Alexandria"}], "energy_above_that_mixture_meV_per_atom": 16}, "notes_on_the_results": {"notes": ["The formation energy is relative to hcp Sc (ferromagnetic in r²SCAN, unlike the real metal; the moments lower that metal by about 40 meV per Sc atom), hcp Mg, fcc Cu, fcc Ag and fcc Au.", "No lower state came from starting with parallel or opposed spins."]}, "run_times": {"relaxation_and_ground_state": ["The learned potential PET-MAD, first guess at the structure, which DFT may not use (8 atoms): 11 s on 4 vCPUs (Intel Xeon).", "Our DFT code, r²SCAN single point, 10 runs: from 9 s (8 atoms, 216 k-points, light settings) to 36 s (16 atoms, 128 k-points, spin-polarised, light settings) on 4 vCPUs (AMD EPYC), summing to 3.3 min.", "Our DFT code, r²SCAN single point, 2 runs (16 atoms, spin-polarised, light settings): 12 s (108 k-points) and 17 s (128 k-points) on 16 vCPUs (AMD EPYC).", "Our DFT code, r²SCAN relaxation (8 atoms, 256 k-points, 5 steps): 16 s on 4 vCPUs (AMD EPYC).", "Our DFT code, r²SCAN single point with band energies (8 atoms, 294 k-points, bands at 157 k-points): 32 s on 4 vCPUs (AMD EPYC).", "Our DFT code, r²SCAN single point with density of states (8 atoms, 245 k-points, 1,960-point k-mesh for the density of states): 26 s on 4 vCPUs (AMD EPYC).", "Our DFT code, r²SCAN+SOC single point with density of states (8 atoms, 245 k-points, 1,960-point k-mesh for the density of states): 33 s on 16 vCPUs (AMD EPYC).", "Together these used 35 vCPU-minutes."]}}